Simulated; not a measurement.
{"formula": "YHSe", "space_group": "P-6m2", "property": "band gap under pressure", "method": {"name": "r²SCAN, from cells of slightly less and more volume with the shape and atoms relaxed, at 0 K", "program": "dft", "known_error": "In our tests of r²SCAN on nine mostly stiff crystals without moments, the gap's dE/d ln V was on average 1.0 eV from the measured one and its dE/dP 7 meV per GPa, though a soft crystal's error per GPa can be many times that."}, "notes": ["The remaining notes are on the crystal's structure and ground state.", "The gap in r²SCAN is typically 20 to 30% too narrow, by our tests."], "caution": "Some of these results are doubtful; see the notes after them.", "values": {"gap_slope_with_pressure_meV_per_GPa": 0.5, "gap_slope_with_log_volume_eV": -0.05, "least_direct_gap_slope_with_log_volume_eV": 0.11, "hydrostatic_bulk_modulus_GPa": 87.3}, "structure": {"cell": {"a": 3.839, "c": 3.919}, "sites": [["Y", "1a", 0, 0, 0], ["H", "1c", "1/3", "2/3", 0], ["Se", "1f", "2/3", "1/3", 0.5]], "relaxed_in": "r²SCAN", "starting_structure": "a calculated one from the Materials Project"}, "ground_state": {"method": "r²SCAN", "program": "dft", "energy_above_hull_meV_per_atom": 0, "band_gap_eV": 2.07, "magnetic_order": "none"}, "notes_on_the_results": {"notes": ["With 2% less and more volume (steps of 0.02 in ln V), and the shape and atoms relaxed, the pressure changes by +1.82 and −1.67 GPa, which is a bulk modulus of 87.3 GPa. Each 1% of volume changes a by 0.33% and c by 0.34%.", "The r²SCAN gap changes by 0 meV when squeezed and by −1 meV when stretched, so dE/d ln V is −0.05 eV and dE/dP is 0.5 meV per GPa.", "The least direct gap changes by −3 meV when squeezed and by +2 meV when stretched, so its dE/d ln V is 0.11 eV and its dE/dP is −1.3 meV per GPa.", "A slope of under 1 eV in the volume is within the method's error, so even its sign is unsure.", "The remaining notes are on the crystal's structure and ground state.", "An estimate puts this formula's other structure higher. It rests on a stored DFT result in the DFT code's r²SCAN+rVV10, shifted by a fit to the scale of the DFT code's r²SCAN. Only the shift depends on a structure that a learned potential relaxed."]}, "run_times": {"this_property": ["r²SCAN relaxation in a fixed cell, 5 runs (3 atoms, 10×10×10 k-mesh, 1 step): 6 to 10 s each on 4 vCPUs (AMD EPYC), summing to 37 s.", "r²SCAN single point with band energies, 3 runs (3 atoms, 6×6×6 k-mesh, bands at 58 k-points): 5 to 7 s each on 4 vCPUs (AMD EPYC), summing to 18 s.", "Together these used 3.7 vCPU-minutes."]}}